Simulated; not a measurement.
{"formula": "Na2HoYSe4", "space_group": "P2/m", "property": "effective masses", "method": {"name": "r²SCAN+rVV10 without spin–orbit coupling or phonons, as the bare bands' conductivity masses, averaged over each edge's carriers at 300 K", "program": "Our DFT code and BoltzTraP2 26.3.1", "known_error": "We have no test with 4f electrons in the core, and in our tests against HSE06 with spin–orbit coupling, r²SCAN's mean masses were 8% off for the electrons of 12 semiconductors and 13% off for the holes of nine, which were mostly too light."}, "notes": ["A carrier's mass is the harmonic mean over directions.", "The distance to the next band is the least at one k-point, among the states within 0.1 eV of the edge.", "Real 4f levels, which are left out, can lie within the gap, and then take the place of a band edge.", "Spin–orbit coupling splits a degenerate valence top, and can make the holes' density-of-states mass lighter.", "Coordinates of k are in the reciprocal axes of the conventional cell.", "The remaining notes are on the crystal's structure and ground state.", "Ho is calculated as trivalent, with its 4f electrons held in the core, so their moment and levels are left out. Its PAW file is pslibrary's, regenerated with an added f projector that was set by agreement with VASP.", "The gap in r²SCAN+rVV10 is usually too narrow, but the 4f levels that are left out, above all Pr's and Tb's, can really lie inside a wide gap, and make the real one narrower still."], "values": {"electron_mass_mₑ": 0.53, "electron_masses_by_direction_mₑ": {"at 5° from the normal to the ab plane": 0.69, "across that direction": 0.47}, "electron_density_of_states_mass_mₑ": 1.1, "effective_density_of_conduction_states_at_300_K_per_cm3": 3e+19, "conduction_bottom_at": "zone-boundary point k = (0.5, 0.5, −0.5)", "distance_to_the_next_conduction_band_eV": 0.01, "hole_mass_mₑ": 0.75, "hole_masses_by_direction_mₑ": {"along b": 0.55, "along a": 0.55, "normal to the ab plane": 2.7}, "hole_density_of_states_mass_mₑ": 1.5, "effective_density_of_valence_states_at_300_K_per_cm3": 4.5e+19, "valence_top_at": "Γ", "distance_to_the_next_valence_band_eV": 0.0}, "structure": {"cell": {"a": 7.099, "b": 4.099, "c": 7.261, "beta": 109.02}, "sites": [["Na", "1a", 0, 0, 0], ["Na", "1e", 0.5, 0.5, 0], ["Ho", "1f", 0, 0.5, 0.5], ["Y", "1g", 0.5, 0, 0.5], ["Se", "2m", 0.2425, 0, 0.732], ["Se", "2n", 0.2542, 0.5, 0.2672]], "relaxed_in": "r²SCAN+rVV10", "starting_structure": "a calculated one from the Alexandria database"}, "ground_state": {"method": "r²SCAN+rVV10", "program": "our DFT code", "energy_above_hull_meV_per_atom": 0, "magnetic_order_without_4f_moments": "none"}, "notes_on_the_results": {"notes": ["The conduction band comes within 0.02 eV of its bottom at Γ too.", "Two bands meet at the valence top, to within 5 meV."]}, "run_times": {"this_property": ["Our DFT code, r²SCAN+rVV10 single point with band energies (8 atoms, 54 k-points, bands at 78 k-points): 13 s on 4 vCPUs (Intel Xeon).", "Our DFT code, r²SCAN+rVV10 single point with band energies, 4 runs (8 atoms, 54 k-points): from 5 s (bands at 259 k-points) to 16 s (bands at 320 k-points) on 16 vCPUs, summing to 46 s.", "BoltzTraP2, band interpolation and Boltzmann transport (8 atoms, 5 bands, 594 irreducible k-points): 7 s on 4 vCPUs (AMD EPYC).", "Together these used 14 vCPU-minutes."]}}